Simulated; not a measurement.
{"formula": "UCuGa", "space_group": "P6_3/mmc", "property": "Bader charges", "method": {"name": "r²SCAN, with Bader's analysis of the density", "program": "our DFT code", "known_error": "In our tests on over 100 crystals, our DFT code's and VASP's mean charges of an element differed by 0.01 e in the median, and by about 0.3 e at most, in perchlorates, where our DFT code's match a calculation with all the electrons."}, "notes": ["A Bader charge is not an oxidation state: in a salt it's usually smaller, and in an alloy it also counts how the atoms share the space.", "Our own script averages the atoms' charges, and gives any maximum of the density on a bond between two like atoms of a non-metal or metalloid to those atoms.", "Electrons between the atoms, as in an electride, count as an atom's unless the density has a maximum there.", "The values leave out spin–orbit coupling.", "The remaining notes are on the crystal's structure and ground state.", "A partly filled 5f shell has several states in r²SCAN, and a calculation can end in one that is up to 0.1 eV per atom above the lowest, with another gap and another ranking of the magnetic orders. In our tests, r²SCAN's volumes for metals with moments on uranium ran from 4% too small to 7% too large.", "DFT can miss strong correlation in the 5f bands of uranium, so the real states at the Fermi level may be quite different.", "r²SCAN can give a metal moments that are too large, or that the real one lacks, and can choose the wrong order."], "caution": "The crystal's structure or ground state is in some doubt; see the notes after the results.", "values": {"mean_charges_e": {"U": 0.9, "Cu": -0.48, "Ga": -0.42}, "mean_basin_volumes_Å3": {"U": 20.5, "Cu": 15.2, "Ga": 17.2}}, "structure": {"cell": {"a": 4.62, "c": 5.722}, "sites": [["U", "2a", 0, 0, 0], ["Cu", "2c", "1/3", "2/3", 0.25], ["Ga", "2d", "1/3", "2/3", 0.75]], "relaxed_in": "r²SCAN", "starting_structure": "a calculated one from the Materials Project"}, "ground_state": {"method": "r²SCAN", "program": "our DFT code", "energy_above_hull_meV_per_atom": 0, "magnetic_order": "antiferromagnetic"}, "notes_on_the_results": {"notes": ["The remaining notes are on the crystal's structure and ground state.", "Learned potentials relaxed some other structures of this formula and put them higher, and DFT didn't calculate them, so one may still be lower.", "The ground state's moments on uranium are the spins alone, without the orbital moments that spin–orbit coupling brings. The real moments on uranium, and their order, may be quite different, and in many such metals they vanish."]}, "run_times": {"this_property": ["Our DFT code, r²SCAN single point with Bader charges (12 atoms, 420 k-points, spin-polarised): 53 s on 16 vCPUs (AMD EPYC)."]}}